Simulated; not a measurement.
{"formula": "LaAgW2O8", "space_group": "P-1", "property": "lattice thermal conductivity", "of": {"temperature_K": 300}, "method": {"name": "harmonic phonons by finite displacements in r²SCAN", "program": "Our DFT code for the forces and phonopy 4.13 for the interpolation, with our own scripts for the force constants and sums", "known_error": "In our tests of r²SCAN, 11 of 136 crystals with a measured structure had an imaginary mode, and in 7 crystals whose lowest mode was at 20i to 73i cm⁻¹, VASP's lay within 9 cm⁻¹ of it."}, "notes": ["Wavevectors q are in the reciprocal axes of the conventional cell.", "The values leave out spin–orbit coupling.", "The remaining notes are on the crystal's structure and ground state.", "r²SCAN puts Cu's and Ag's filled d levels too high, so such a compound's gap is typically 0.8 to 1.5 eV too narrow, and can close."], "values": {"conductivity_W_per_m_K": null}, "structure": {"cell": {"a": 5.18, "b": 5.892, "c": 6.502, "alpha": 64.84, "beta": 68.47, "gamma": 87.22}, "sites": [["Ag", "1a", 0, 0, 0], ["La", "1e", 0.5, 0.5, 0], ["W", "2i", 0.2646, 0.8291, 0.4765], ["O", "2i", 0.1253, 0.1806, 0.3197], ["O", "2i", 0.2452, 0.7314, 0.2601], ["O", "2i", 0.2888, 0.5386, 0.7112], ["O", "2i", 0.38, -0.0207, 0.7091]], "relaxed_in": "r²SCAN", "starting_structure": "a calculated one from the Alexandria database"}, "ground_state": {"method": "r²SCAN", "program": "our DFT code", "energy_above_hull_meV_per_atom": 33, "magnetic_order": "none"}, "notes_on_the_results": {"notes": ["No conductivity was calculated, since the Boltzmann equation needs every phonon to be real.", "There are imaginary modes at 2 of the 8 wavevectors that were calculated. The lowest calculated mode is 16i cm⁻¹ at q = (1/2, 1/2, 1/2). It has 67% of its kinetic energy on La, 15% on O and 11% on W. La moves furthest. So the crystal would probably distort at 0 K, unless zero-point motion prevents it. Heat can make such a structure stable, which harmonic phonons can't show.", "The remaining notes are on the crystal's structure and ground state.", "The crystal lies 33 meV per atom above another structure of this formula, one built by analogy with a form of GdAgW₂O₈, in space group C2/m."]}, "run_times": {"this_property": ["Our DFT code, r²SCAN single point, 178 runs: from 8 s (12 atoms, 192 k-points) to 64 s (24 atoms, 96 k-points) on 16 vCPUs, summing to 61 min.", "Our DFT code, r²SCAN DFPT permittivity and Born charges with their ground state (12 atoms, 96 k-points, further k-points of its own for the field's response): 15 s on 16 vCPUs (AMD EPYC).", "phonopy, phonon spectrum and thermal properties from given force constants (12 atoms): 5 s on 4 vCPUs (AMD EPYC).", "phonopy, phonon density of states from given force constants (12 atoms): 3 s on 4 vCPUs (AMD EPYC).", "Together these used 16 vCPU-hours."]}}